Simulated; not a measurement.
{"formula": "Ni2HfAl", "space_group": "Fm-3m", "property": "surface energy and work function", "of": {"face": "(1 1 1)", "termination": "half a plane of Al, with Ni at 0.87 Å beneath it as cut"}, "method": {"name": "r²SCAN on a slab", "program": "dft", "known_error": "In our r²SCAN tests, work functions were 0.2 eV too low on average and up to 0.7 (37 faces of 16 crystals), and five elements' mean surface energies within 21% of measurement; compounds' are untested."}, "notes": ["The slab has no spin, so any moment that Ni would take up at the face is left out.", "The surface stress is rough: in our test on one face of a metal, it went from 0.8 to 1.9 N/m with the mesh and the thickness.", "The cut leaves half of one plane on each side, and a face that ends in a whole plane can have very different values.", "The cut breaks 25.3 Ni–Al (2.62 Å), 19.0 Hf–Al (3.02 Å), 19.0 Ni–Ni (3.02 Å) and 12.7 Ni–Hf (2.62 Å) bonds per nm², for the two new faces together.", "The slab is bare and stoichiometric. A learned potential (PET-OMat) chose its cut and starting positions, from which r²SCAN relaxed it. A reconstruction may have been missed, and no other thickness was tried.", "The values leave out spin–orbit coupling.", "The remaining notes are on the crystal's structure and ground state.", "A real form can lie above another if it is made at high pressure or temperature. DFT can also misrank two forms, as r²SCAN puts rutile above anatase, and hcp Co above bcc."], "structure": {"cell": {"a": 6.042}, "sites": [["Ni", "8c", 0.25, 0.25, 0.25], ["Hf", "4a", 0, 0, 0], ["Al", "4b", 0.5, 0.5, 0.5]], "relaxed_in": "r²SCAN", "starting_structure": "a calculated one from the Materials Project", "slab": {"atoms": 32, "thickness_A": 14.0, "surface_cell": {"a": 4.27, "b": 7.4, "gamma": 90.0}}}, "values": {"surface_energy_J_per_m2": 2.25, "work_function_eV": 4.65, "tensile_surface_stress_averaged_over_directions_N_per_m": 1.7, "outer_atoms_move_out_from_slab_middle_A": {"Al": -0.2}}, "ground_state": {"method": "r²SCAN", "program": "dft", "energy_above_hull_meV_per_atom": 17, "magnetic_order": "none"}, "notes_on_the_results": {"notes": ["Another cut of this face gives 2.28 J/m², as the mean of its two sides.", "The remaining notes are on the crystal's structure and ground state.", "The crystal lies 17 meV per atom above another structure of this formula, one from Alexandria in space group P6_3/mmc."]}, "run_times": {"this_property": ["The learned potential PET-OMat, first guess at the structure, which DFT may not use (4 atoms): 11 s on 4 vCPUs (AMD EPYC).", "The learned potential PET-OMat, screening and relaxations of candidate slabs, 3 runs (at most 112 atoms): from 25 s (1 face) to 96 s (8 faces) on 16 vCPUs, summing to 2.6 min.", "r²SCAN relaxation in a fixed cell, 5 runs (cell with vacuum): from 17 s (16 atoms, 81 k-points, 5 steps) to 63 s (32 atoms, 45 k-points, 5 steps) on 16 vCPUs (AMD EPYC), summing to 3.2 min.", "r²SCAN single point, 5 runs: from 31 s (20 atoms, 169 k-points, cell with vacuum) to 63 s (40 atoms, 81 k-points, cell with vacuum) on 16 vCPUs (AMD EPYC), summing to 3.6 min.", "r²SCAN single point, 5 runs: from 26 s (4 atoms, 3,211 k-points) to 49 s (16 atoms, 169 k-points, cell with vacuum) on 4 vCPUs (AMD EPYC), summing to 3.3 min.", "Together these used 2.7 vCPU-hours.", "These runs were for 5 cuts of its faces together."]}}